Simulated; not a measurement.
{"formula": "TlNbV2O8", "space_group": "Pnma", "property": "spin–orbit splittings at the band edges", "method": {"name": "r²SCAN with spin–orbit coupling", "program": "dft", "known_error": "In our tests on 11 semiconductors with no atom heavier than tellurium, r²SCAN's split-off energies were typically 5% under the measured ones (in Carrier and Wei, arXiv:cond-mat/0403409), while its gaps are usually too narrow, and its spin splittings have had only one test against measurement (Sakano et al., arXiv:1205.3005)."}, "notes": ["The bands, and so the gap, were made self-consistent with spin–orbit coupling, with no atom moved.", "The crystal has an inversion, which with time reversal keeps every level twofold, so no band's spins are split.", "Coordinates of k are in the reciprocal axes of the conventional cell.", "The remaining notes are on the crystal's structure and ground state.", "In our tests on thirteen oxides of pentavalent V, the gap in r²SCAN was from 13% narrower than the measured one to 30% wider, and more often wider."], "values": {"r²SCAN_gap_without_the_coupling_eV": 2.82, "r²SCAN_gap_with_the_coupling_eV": 2.81, "valence_top_at": "Γ", "conduction_bottom_at": "near k = (0, 0.23, 0)", "valence_spin_splitting_meV": 0, "valence_spin_splitting_coefficient_α_eV_Å": 0, "conduction_spin_splitting_meV": 0, "conduction_spin_splitting_coefficient_α_eV_Å": 0}, "structure": {"cell": {"a": 14.989, "b": 5.604, "c": 8.98}, "sites": [["Tl", "4c", 0.0971, 0.25, 0.0611], ["Nb", "4c", 0.1593, 0.25, 0.5038], ["V", "4c", 0.339, 0.25, 0.2537], ["V", "4c", 0.4386, 0.25, 0.8153], ["O", "4c", 0.0356, 0.25, 0.5822], ["O", "4c", 0.2805, 0.25, 0.4227], ["O", "4c", 0.445, 0.25, 0.2865], ["O", "4c", 0.4597, 0.25, 0.6367], ["O", "8d", 0.1237, 0.0043, 0.357], ["O", "8d", 0.1893, 0.0013, 0.6505]], "relaxed_in": "r²SCAN", "starting_structure": "a calculated one from the Materials Project"}, "ground_state": {"method": "r²SCAN", "program": "dft", "energy_above_hull_meV_per_atom": 0, "magnetic_order": "none"}, "notes_on_the_results": {"notes": ["Without the coupling, neither edge is a threefold level that lies clear of the other bands, so no split-off energy is given."]}, "run_times": {"this_property": ["r²SCAN+SOC single point with band energies (48 atoms, 12 k-points, with a search for the band edges over many further k-points): 48 s on 16 vCPUs (AMD EPYC)."]}}